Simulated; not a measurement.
{"formula": "BaAg2SnSe2S2", "space_group": "C2", "property": "effective masses", "method": {"name": "r²SCAN+rVV10 without spin–orbit coupling or phonons, as the bare bands' conductivity masses, averaged over each edge's carriers at 300 K", "program": "The DFT code and BoltzTraP2 26.3.1"}, "notes": ["A carrier's mass is the harmonic mean over directions.", "The distance to the next band is the least at one k-point, among the states within 0.1 eV of the edge.", "Coordinates of k are in the reciprocal axes of the conventional cell.", "The remaining notes are on the crystal's structure and ground state.", "r²SCAN+rVV10 puts Cu's and Ag's filled d levels too high, so such a compound's gap is typically 0.6 to 1.1 eV too narrow, and can close."], "caution": "Some of these results are doubtful; see the notes after them.", "values": {"electron_mass_mₑ": 0.3, "electron_masses_by_direction_mₑ": {"at 3° from c": 0.21, "along b": 0.31, "at 3° from the normal to the bc plane": 0.46}, "electron_density_of_states_mass_mₑ": 0.3, "effective_density_of_conduction_states_at_300_K_per_cm3": 4.1e+18, "conduction_bottom_at": "Γ", "distance_to_the_next_conduction_band_eV": 1.44, "hole_mass_mₑ": 0.42, "hole_masses_by_direction_mₑ": {"along b": 0.33, "along c": 0.37, "normal to the bc plane": 0.76}, "hole_density_of_states_mass_mₑ": 0.44, "effective_density_of_valence_states_at_300_K_per_cm3": 7.3e+18, "valence_top_at": "zone-boundary point k = (1, 0, 0)", "distance_to_the_next_valence_band_eV": 1.79}, "structure": {"cell": {"a": 10.749, "b": 7.295, "c": 7, "beta": 130.13}, "sites": [["Ag", "4c", 0.183, 0, 0.1677], ["Ba", "2a", 0, 0.4966, 0], ["Sn", "2b", 0, 0.0166, 0.5], ["Se", "4c", 0.1719, 0.8072, 0.465], ["S", "4c", 0.1713, 0.2009, 0.8723]], "relaxed_in": "r²SCAN+rVV10", "starting_structure": "a calculated one from the Open Quantum Materials Database"}, "ground_state": {"method": "r²SCAN+rVV10", "program": "dft", "energy_above_hull_meV_per_atom": 4, "magnetic_order": "none"}, "notes_on_the_results": {"notes": ["The gap of these bands, 0.54 eV, is well under HSE06's with spin–orbit coupling, 1.07, so a light band's mass is probably too light."], "on_the_method": {"known_error": "These bands' gap is far from HSE06's, which our tests don't cover, and a light band's mass can then be off by a factor of two or more."}}, "run_times": {"this_property": ["r²SCAN+rVV10 single point with band energies, 6 runs (8 atoms, 108 k-points): from 11 s (bands at 74 k-points) to 21 s (bands at 158 k-points) on 16 vCPUs (AMD EPYC), summing to 1.7 min.", "BoltzTraP2, band interpolation and Boltzmann transport (8 atoms, 2 bands, 595 irreducible k-points): 26 s on 4 vCPUs (AMD EPYC).", "Together these used 29 vCPU-minutes."]}}